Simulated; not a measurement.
{"formula": "Tl2Ba3SrCu2HgO10", "space_group": "I4mm", "property": "Bader charges", "method": {"name": "r²SCAN+U (U = 3 eV on Cu), with Bader's analysis of the density", "program": "our DFT code", "known_error": "In our tests on over 100 crystals, our DFT code's and VASP's mean charges of an element differed by 0.01 e in the median, and by about 0.3 e at most, in perchlorates, where our DFT code's match a calculation with all the electrons."}, "notes": ["Sites are numbered by element in the order of the structure's list, and are given only where an element's atoms differ by 0.05 e or more.", "A Bader charge is not an oxidation state: in a salt it's usually smaller, and in an alloy it also counts how the atoms share the space.", "Our own script averages the atoms' charges, and gives any maximum of the density on a bond between two like atoms of a non-metal or metalloid to those atoms.", "The values leave out spin–orbit coupling.", "The remaining notes are on the crystal's structure and ground state.", "In our tests on ten oxides and oxychlorides of divalent Cu, the gap in r²SCAN with a U missed measured ones by 0.4 eV on average, and was from 1.0 too narrow to 0.4 too wide.", "r²SCAN+U can choose the wrong magnetic order, or give one to a crystal that really has none.", "Where Cu is beyond divalent, the gap and the moments can be false: r²SCAN with a U gave both to LaCuO₃, whose films are paramagnetic metals (Wang et al., arXiv:2504.07369, 2025)."], "caution": "The crystal's structure or ground state is in some doubt; see the notes after the results.", "values": {"mean_charges_e": {"Tl": 1.4, "Ba": 1.55, "Sr": 1.61, "Cu": 1.11, "Hg": 0.68, "O": -1.2}, "charges_of_unlike_sites_e": {"O1": -1.14, "O2": -1.16, "O3": -1.16, "O4": -1.15, "O5": -1.11, "O6": -1.12, "O7": -1.27, "O8": -1.29}, "mean_basin_volumes_Å3": {"Tl": 19.1, "Ba": 23.4, "Sr": 16.8, "Cu": 9.7, "Hg": 31.7, "O": 14.0}}, "structure": {"cell": {"a": 3.864, "c": 42.299}, "sites": [["Tl", "2a", 0, 0, 0], ["Tl", "2a", 0, 0, 0.4471], ["Ba", "2a", 0, 0, 0.568], ["Ba", "2a", 0, 0, 0.6575], ["Ba", "2a", 0, 0, 0.7967], ["Sr", "2a", 0, 0, 0.8815], ["Cu", "2a", 0, 0, 0.1128], ["Cu", "2a", 0, 0, 0.3427], ["Hg", "2a", 0, 0, 0.2271], ["O", "2a", 0, 0, 0.0469], ["O", "2a", 0, 0, 0.1804], ["O", "2a", 0, 0, 0.2738], ["O", "2a", 0, 0, 0.4001], ["O", "2a", 0, 0, 0.4953], ["O", "2a", 0, 0, 0.9517], ["O", "4b", 0, 0.5, 0.1129], ["O", "4b", 0, 0.5, 0.3419]], "relaxed_in": "r²SCAN+U (U = 3 eV on Cu)", "starting_structure": "a calculated one from the Materials Project"}, "ground_state": {"method": "r²SCAN+U", "program": "our DFT code", "energy_above_hull_meV_per_atom": 11, "magnetic_order": "antiferromagnetic"}, "notes_on_the_results": {"notes": ["The remaining notes are on the crystal's structure and ground state.", "The ground state's band edges weren't searched for again with spin–orbit coupling, so its gap with that may be too wide."]}, "run_times": {"this_property": ["Our DFT code, r²SCAN+U single point with Bader charges (38 atoms, 77 k-points, spin-polarised): 6.9 min on 16 vCPUs (Intel Xeon)."]}}